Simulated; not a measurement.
{"formula": "AgGaCr2O8", "space_group": "P-3", "property": "refractive index and optical absorption", "method": {"name": "r²SCAN by independent particles, moved to HSE06's gap, without excitons, local fields, phonons or spin–orbit coupling", "program": "dft", "known_error": "In our tests on 54 crystals with direct gaps over 1.2 eV, it missed the refractive index measured below the gap by 3% on average, while Abbe numbers were about a quarter too high, and absorption near the edge was often only half the measured."}, "notes": ["The chromate ion also absorbs light below this gap, by an excitation within the ion, so the gap is no edge of absorption. The onsets and the Abbe number are then too high, and the index too low.", "The onsets share the error of HSE06's gap. We have no test on chromates, and in our tests on 35 oxides of other early transition metals with wide gaps, HSE06 lay 1.0 eV above the measured edge of absorption on average.", "Coordinates of k are in the reciprocal axes of the conventional cell.", "The remaining notes are on the crystal's structure and ground state.", "The gap in r²SCAN is typically 20 to 30% too narrow, by our tests."], "caution": "Some of these results are doubtful; see the notes after them.", "structure": {"cell": {"a": 5.405, "c": 6.358}, "sites": [["Ag", "1a", 0, 0, 0], ["Ga", "1b", 0, 0, 0.5], ["Cr", "2d", "1/3", "2/3", 0.2324], ["O", "2d", "1/3", "2/3", 0.9832], ["O", "6g", 0.1434, 0.33, 0.3134]], "relaxed_in": "r²SCAN", "starting_structure": "a calculated one from the Alexandria database"}, "values": {"refractive_index_at_long_wavelengths": 2.17, "electronic_permittivity": 4.72, "refractive_index_at_589_nm": 2.3, "refractive_index_at_589_nm_by_polarisation": {"across c": 2.32, "along c": 2.25}, "birefringence_at_long_wavelengths": 0.025, "birefringence_at_589_nm": 0.07, "abbe_number": 11, "onset_of_direct_absorption_at_1_per_μm_eV": 3.23, "onset_above_band_gap_eV": 0.14, "onset_of_direct_absorption_at_10_per_μm_eV": 3.32, "direct_absorption_at_589_nm_per_μm": 0, "efficiency_of_an_ideal_solar_cell_0.5_μm_thick_by_direct_absorption_percent": 2.6}, "ground_state": {"method": "r²SCAN", "program": "dft", "energy_above_hull_meV_per_atom": 22, "magnetic_order": "none"}, "notes_on_the_results": {"notes": ["Every transition is moved up by 1.21 eV, which makes the least direct gap 3.16 eV, as in HSE06. The band gap in HSE06 is 3.10 eV, and without phonons nothing is absorbed between the two.", "The transition across r²SCAN's least direct gap, at a point near k = (0.42, −0.4, 0.33), is forbidden or nearly so: its Kane energy 2|p|²/m is under 0.01 eV. No transition at that point up to 3.0 eV higher has a mean Kane energy of 1 eV.", "The polarisations' onsets lie close together: their spread, from where one reaches 1 per μm to where all do, is 0.05 eV.", "Up to 10 eV, the mean ε₂, smoothed, has peaks of 3.6 at 3.5 eV, 6.3 at 4.7 eV, 5.8 at 7.2 eV and 5.1 at 7.8 eV.", "Sunlight (AM1.5G) offers 1.4 mA/cm² above the band gap of 3.10 eV, of which a film 500 nm thick on a mirror, with no reflection at its front, absorbs 1.0 by direct transitions. With only the radiative loss of a perfect absorber with that gap, a film's efficiency would be 2.6%.", "Spin–orbit coupling, which is left out, narrows the band gap by 0.06 eV, and may move the onsets by as much."]}, "run_times": {"this_property": ["HSE06 single point with band energies (12 atoms, 72 k-points, bands at 3 k-points): 21 s on 16 vCPUs (AMD EPYC).", "r²SCAN single point with independent-particle optics, 2 runs (12 atoms, 5×5×5 k-mesh): 13 s (1 k-point for the optics, 28 empty bands) and 7.5 min (46 empty bands) on 4 vCPUs (AMD EPYC).", "Together these used 37 vCPU-minutes."]}}